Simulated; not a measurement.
{"formula": "NaCO2Cl", "space_group": "C2/m", "property": "electric field gradients and quadrupole couplings", "method": {"name": "r²SCAN", "program": "dft", "known_error": "In our tests on 74 crystals, 83 quadrupole couplings of various elements lay typically 10% from the measured ones, and within 25% four times in five, though small ones can be far off."}, "notes": ["The gradients are for atoms at rest. Vzz is the tensor's principal value of largest size. A coupling is the size of eQVzz/h, for the isotope's tabulated quadrupole moment Q (Stone, IAEA, INDC(NDS)-0833, 2021).", "The remaining notes are on the crystal's structure and ground state.", "The gap in r²SCAN is typically 20 to 30% too narrow, by our tests."], "values": {"sites": {"Na": {"Vzz_1e21_V_per_m2": 1.02, "asymmetry": 0.23, "isotope": "23Na", "quadrupole_coupling_size_MHz": 2.57, "highest_NQR_line_MHz": 1.3}, "C": {"Vzz_1e21_V_per_m2": -3.62, "asymmetry": 0.05}, "O": {"Vzz_1e21_V_per_m2": 7.57, "asymmetry": 0.03, "isotope": "17O", "quadrupole_coupling_size_MHz": 4.68, "highest_NQR_line_MHz": 1.4}, "Cl": {"Vzz_1e21_V_per_m2": -1.27, "asymmetry": 0.21, "Vzz_axis": "at 86° to its shortest bond (to Na)", "isotope": "35Cl", "quadrupole_coupling_size_MHz": 2.51, "highest_NQR_line_MHz": 1.26}}}, "structure": {"cell": {"a": 5.437, "b": 5.514, "c": 6.716, "beta": 113.91}, "sites": [["Na", "2a", 0, 0, 0], ["C", "2c", 0, 0, 0.5], ["O", "4i", 0.1358, 0, 0.4041], ["Cl", "2b", 0, 0.5, 0]], "relaxed_in": "r²SCAN", "starting_structure": "a calculated one from the Alexandria database"}, "ground_state": {"method": "r²SCAN", "program": "dft", "energy_above_hull_meV_per_atom": 39, "magnetic_order": "none"}, "notes_on_the_results": {"notes": ["By Löwdin's projections, Cl's p orbital along the axis of Vzz holds 1.97 electrons, and the two across it 1.92 each on average. These counts move charge from anions to cations, so they compare only between sites with like neighbours, and to about 0.03 electron. In our tests an imbalance of under 0.2 electron followed the gradient poorly."]}, "run_times": {"this_property": ["r²SCAN single point with electric field gradients (5 atoms, 484 k-points): 9 s on 4 vCPUs (Intel Xeon).", "r²SCAN single point (5 atoms, 484 k-points): 12 s on 4 vCPUs (Intel Xeon).", "Together these used 84 vCPU-seconds."]}}